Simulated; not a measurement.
{"reaction": "BMe2(NHEt) → BMe2(NH2) + C2H4", "what": "Loss of an alkene from NHEt in (ethylamino)dimethylborane, in the gas", "ligands": {"Me": "methyl", "NHEt": "ethylamido", "NH2": "amido"}, "about": "Each species is calculated as one uncharged molecule in vacuum, in its lowest form found, whatever its form in a real solid, liquid or vapour. Molecules are chosen to fill series, and some have never been made.", "series": ["Loss of an alkene from NHEt in MMe2(NHEt), in the gas", "Loss of an alkene from X in BMe2X, in the gas"], "method": {"program": "The DFT code, in Gaussian basis sets, with all electrons and scalar relativity (X2C).", "structures": "Shapes, conformers and spins were searched with the learned potential OrbMol-v2. The lowest few of each spin were then relaxed in PBE0-D3(BJ), which also gave the harmonic vibrations. That used x2c-TZVPPall on C and H, and the energies' basis on other atoms.", "energies": "Single points on those structures, each with a search for lower electronic states, in x2c-TZVPPall (quadruple zeta from K on) with added diffuse functions, and with no counterpoise correction. Open shells are unrestricted, and so is a singlet where that lowers it. Each species has the spin that is lowest in ωB97M-V, which is the main method. ωB97M(2) is a double hybrid.", "CCSD(T)": "On restricted Hartree–Fock orbitals, in x2c-TZVPPall, plus MP2's change on going to x2c-QZVPPall with added diffuse functions. Hf to Hg instead have cc-pwCVTZ-PP and cc-pwCVQZ-PP, with core potentials. The valence is correlated, with any shells just under it, and the rest is frozen. It isn't extrapolated to a complete basis.", "thermal_terms": "An ideal gas at 1 bar, of rigid rotors with PBE0-D3(BJ)'s unscaled harmonic vibrations. The entropy of modes under about 100 cm⁻¹ is damped by Grimme's formula. Only one conformer counts, so entropies and free energies of floppy molecules are rough. All the methods share these terms, and the spin–orbit shift.", "charges_and_bond_orders": "Intrinsic charges and spin populations come from the DFT code's own form of intrinsic atomic orbitals, and bond orders are Wiberg–Mayer indices in similar orbitals.", "spin_orbit_coupling": "Only degenerate radicals' first-order lowering is counted, from their PBE0 orbitals, or for a free atom from the DFT code's built-in PBE atom."}, "check_against_measurements": "This kind of step is unchecked, as the check had no such case. On 16 measured enthalpies of reductive elimination (of H2, CH4, SiH4 or a halogen, mostly from groups 13 and 14), ωB97M-V is off by a mean of 11 kJ/mol (3.7%), and passes the marks that were set beforehand.", "check_of_the_search": "Of 139 random reactions that were searched again, with 2.5 times the effort and other random starts, 0 of 263 species and 2 of 32 saddles came out over 4 kJ/mol lower. The largest fall in a barrier was 41 kJ/mol (13%). The reaction enthalpies moved by a mean of 0.1 kJ/mol (0.04%). That leaves out 1 whose repeat hadn't ended.", "products_less_reactants": {"enthalpy_at_298_K_kJ_per_mol": {"ωB97M-V": 69.5, "PBE0-D3(BJ)": 83.6, "r²SCAN-D4": 74.0, "ωB97M(2)": 71.5, "CCSD(T)": 66.6}, "agreement": "The 5 values agree on its sign. They span 17 kJ/mol, or 24% of ωB97M-V's.", "its_parts_kJ_per_mol": {"ωB97M-V electronic energy": 81.0, "spin–orbit shift": 0.0, "PBE0-D3(BJ) zero-point energy": -14.8, "heating to 298 K": 3.2}, "PBE0-D3(BJ)_entropy_at_298_K_J_per_mol_K": 145, "ωB97M-V_Gibbs_energy_at_1_bar_kJ_per_mol": {"298 K": 26, "500 K": -5, "700 K": -36}, "D3(BJ)_dispersion's_part_of_PBE0's_value_kJ_per_mol": 8.7}, "barrier": {"path": "One step, in the reactant's spin, in which a hydrogen moves from the alkyl group's second carbon to the ligand's donor atom, whose bond to that group breaks. No other mechanism was searched, and one may be faster.", "search": "It's the lowest found in 24 tries with the learned potential OrbMol-v2, refined in PBE0-D3(BJ). It was followed downhill to both sides in PBE0-D3(BJ) too.", "check_against_measurements": "This kind of step is unchecked, as the check had no such case. A check on 9 measured activation energies (of β-hydride elimination from alkyls of B, Al and Ga, and of the decay of SiH4, Si2H6 and GeH4) missed its marks, as only 5 gave a saddle in PBE0. With ωB97M-V added for such saddles, 9 of the same cases give one, and ωB97M-V is off by a mean of 10 kJ/mol (6.3%), and most on Si2H6, whose saddle lies under its products. Its changes between like molecules are 83% off, and too few are clear for a verdict.", "from_the_separate_reactants_to_the_saddle_without_tunnelling": {"enthalpy_at_298_K_kJ_per_mol": {"ωB97M-V": 349.8, "PBE0-D3(BJ)": 347.2, "r²SCAN-D4": 340.8, "ωB97M(2)": 355.9, "CCSD(T)": 355.6}, "agreement": "The 5 values agree on its sign. They span 15 kJ/mol, or 4% of ωB97M-V's.", "its_parts_kJ_per_mol": {"ωB97M-V electronic energy": 370.7, "spin–orbit shift": 0.0, "PBE0-D3(BJ) zero-point energy": -21.3, "heating to 298 K": 0.4}, "PBE0-D3(BJ)_entropy_at_298_K_J_per_mol_K": 0, "ωB97M-V_Gibbs_energy_at_1_bar_kJ_per_mol": {"298 K": 350, "500 K": 350, "700 K": 349}, "D3(BJ)_dispersion's_part_of_PBE0's_value_kJ_per_mol": -1.9}, "saddle_in_PBE0-D3(BJ)": {"imaginary_wavenumber_cm⁻¹": 1005, "breaking": [{"bond": "C–H", "length_Å": 1.821, "order": 0.22}, {"bond": "N–C", "length_Å": 1.655, "order": 0.71}], "forming": [{"bond": "N–H", "length_Å": 1.106, "order": 0.59}], "moving_hydrogen's_intrinsic_charge_e": 0.33, "centre's_intrinsic_charge_e": 0.46, "atoms_Å": "B 0.000 0.000 0.000; C 0.274 -1.344 -0.742; H 0.647 -2.152 -0.110; H 1.057 -1.140 -1.486; H -0.590 -1.698 -1.308; C -1.009 1.065 -0.520; H -1.171 0.995 -1.597; H -0.742 2.088 -0.248; H -1.982 0.862 -0.051; C 0.937 2.573 2.175; C 0.182 1.345 2.377; N 0.784 0.330 1.216; H 0.377 3.416 1.781; H 1.613 2.850 2.978; H 1.420 1.221 1.055; H 0.375 0.781 3.291; H -0.888 1.355 2.170; H 1.334 -0.427 1.613"}}, "rates": {"method": "Transition-state theory for this one path, with no tunnelling or recrossing. It's capped where the step or its reverse would outrun the collisions of hard spheres 5 Å across. It's the forward rate alone, in the high-pressure limit, so a small molecule at a reactor's pressure can be far slower, and a surface far faster. The rates aren't checked against measurements, and an error of 10 kJ/mol changes one 8-fold at 300 °C. The methods share their entropies, whose error can be tenfold too, and isn't in the spread.", "200 °C": {"log10_of_the_rate_per_s": {"ωB97M-V": -25.6, "PBE0-D3(BJ)": -25.3, "r²SCAN-D4": -24.6, "ωB97M(2)": -26.3, "CCSD(T)": -26.2}, "spread_across_methods_in_powers_of_ten": 1.7, "in_ωB97M-V": {"set_by": "the saddle", "ΔH_kJ_per_mol": 351, "log10_of_the_prefactor_of_exp(−ΔH/RT)_per_s": 13.1}}, "300 °C": {"log10_of_the_rate_per_s": {"ωB97M-V": -18.8, "PBE0-D3(BJ)": -18.5, "r²SCAN-D4": -17.9, "ωB97M(2)": -19.3, "CCSD(T)": -19.3}, "spread_across_methods_in_powers_of_ten": 1.4, "in_ωB97M-V": {"set_by": "the saddle", "ΔH_kJ_per_mol": 351, "log10_of_the_prefactor_of_exp(−ΔH/RT)_per_s": 13.2}}, "400 °C": {"log10_of_the_rate_per_s": {"ωB97M-V": -13.9, "PBE0-D3(BJ)": -13.7, "r²SCAN-D4": -13.2, "ωB97M(2)": -14.4, "CCSD(T)": -14.4}, "spread_across_methods_in_powers_of_ten": 1.2, "in_ωB97M-V": {"set_by": "the saddle", "ΔH_kJ_per_mol": 351, "log10_of_the_prefactor_of_exp(−ΔH/RT)_per_s": 13.3}}}, "species": [{"species": "BMe2(NHEt)", "name": "(ethylamino)dimethylborane", "formula": "C4H12BN", "spin": "singlet", "starts_relaxed": {"by the learned potential": 32, "by DFT, until clearly higher": 1}, "in_PBE0-D3(BJ)": {"bonds_to_the_centre": [{"ligand": "Me", "count": 2, "distances_Å": {"B–C": 1.577}, "bond_order": 1.0, "relaxed_force_constant_N_per_m": 362, "ligand's_intrinsic_charge_e": -0.16}, {"ligand": "NHEt", "count": 1, "distances_Å": {"B–N": 1.399}, "bond_order": 1.37, "relaxed_force_constant_N_per_m": 631, "ligand's_intrinsic_charge_e": -0.02}], "angles_degrees": {"C–B–C": [121], "C–B–N": [119, 121]}, "centre's_charge_e": {"intrinsic": 0.34, "Bader": 2.06}, "dipole_moment_D": 1.33, "highest_filled_level_eV": -7.32, "orbital_gap_eV": 7.1, "zero_point_energy_kJ_per_mol": 424.5, "entropy_at_298_K_J_per_mol_K": 381, "strongest_harmonic_infrared_bands_[cm⁻¹,km/mol]": [[1337, 95], [1360, 94], [1550, 197], [3029, 62], [3125, 99]], "atoms_Å": "B 0.000 0.000 0.000; C 0.530 -1.077 -1.023; H 1.402 -1.639 -0.677; H 0.794 -0.601 -1.973; H -0.258 -1.798 -1.265; C -1.292 0.853 -0.325; H -1.589 0.766 -1.371; H -1.173 1.916 -0.101; H -2.141 0.506 0.275; C 1.452 2.180 2.428; C 0.396 1.098 2.279; N 0.686 0.175 1.207; H 2.434 1.743 2.625; H 1.527 2.771 1.513; H 1.212 2.850 3.256; H 0.296 0.552 3.224; H -0.576 1.552 2.082; H 1.506 -0.387 1.372"}}, {"species": "BMe2(NH2)", "name": "aminodimethylborane", "formula": "C2H8BN", "spin": "singlet", "starts_relaxed": {"by the learned potential": 24, "by DFT, until clearly higher": 1}, "in_PBE0-D3(BJ)": {"bonds_to_the_centre": [{"ligand": "Me", "count": 2, "distances_Å": {"B–C": 1.577}, "bond_order": 1.0, "relaxed_force_constant_N_per_m": 364, "ligand's_intrinsic_charge_e": -0.16}, {"ligand": "NH2", "count": 1, "distances_Å": {"B–N": 1.399}, "bond_order": 1.38, "relaxed_force_constant_N_per_m": 637, "ligand's_intrinsic_charge_e": -0.05}], "angles_degrees": {"C–B–C": [121], "C–B–N": [120]}, "centre's_charge_e": {"intrinsic": 0.37, "Bader": 2.08}, "dipole_moment_D": 1.19, "highest_filled_level_eV": -8.09, "orbital_gap_eV": 7.84, "zero_point_energy_kJ_per_mol": 275.5, "entropy_at_298_K_J_per_mol_K": 307, "strongest_harmonic_infrared_bands_[cm⁻¹,km/mol]": [[553, 159], [1350, 119], [1372, 152], [1639, 137], [3112, 68]], "atoms_Å": "B 0.000 0.000 0.000; C 0.583 -1.411 -0.394; H 1.460 -1.649 0.217; H -0.146 -2.200 -0.185; H 0.875 -1.498 -1.443; C -0.467 0.298 1.476; H -0.856 1.308 1.628; H 0.360 0.151 2.178; H -1.245 -0.408 1.784; N -0.104 1.000 -0.973; H -0.469 1.917 -0.781; H 0.179 0.869 -1.928"}}, {"species": "C2H4", "name": "ethylene", "formula": "C2H4", "smiles": "C=C", "spin": "singlet"}], "run_times": ["search over shapes, conformers and spins, with the learned potential OrbMol-v2, 3 runs (6 to 18 atoms): 14 to 58 s each on 4 vCPUs (AMD EPYC).", "PBE0-D3(BJ) relaxations and vibrations, in the DFT code (18 atoms): 79 s on 8 vCPUs (AMD EPYC).", "single points in four functionals, with PBE0's charges and bond orders, in the DFT code, 2 runs (18 atoms): 61 to 66 s each on 8 vCPUs (AMD EPYC).", "PBE0-D3(BJ) relaxations and vibrations, in the DFT code, 2 runs (6 to 12 atoms): 10 to 64 s each on 4 vCPUs (AMD EPYC).", "single points in four functionals, with PBE0's charges and bond orders, in the DFT code, 2 runs (6 to 12 atoms): 17 to 62 s each on 4 vCPUs (AMD EPYC).", "CCSD(T) in a triple-zeta basis, and MP2 in a quadruple-zeta one, in the DFT code, 2 runs (18 atoms): 88 to 114 s each on 16 vCPUs (AMD EPYC).", "CCSD(T) in a triple-zeta basis, and MP2 in a quadruple-zeta one, in the DFT code (12 atoms): 28 s on 8 vCPUs (AMD EPYC).", "CCSD(T) in a triple-zeta basis, and MP2 in a quadruple-zeta one, in the DFT code (6 atoms): 5 s on 4 vCPUs (AMD EPYC).", "search for the saddle point, with the learned potential OrbMol-v2 (18 atoms): 206 s on 4 vCPUs (AMD EPYC).", "PBE0-D3(BJ) saddle search and vibrations, in the DFT code (18 atoms): 133 s on 8 vCPUs (AMD EPYC)."]}